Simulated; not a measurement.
{"formula": "CsPdP2O7", "space_group": "C2", "property": "Bader charges", "method": {"name": "r²SCAN, with Bader's analysis of the density", "program": "our DFT code", "known_error": "In our tests on over 100 crystals, our DFT code's and VASP's mean charges of an element differed by 0.01 e in the median, and by about 0.3 e at most, in perchlorates, where our DFT code's match a calculation with all the electrons."}, "notes": ["Sites are numbered by element in the order of the structure's list, and are given only where an element's atoms differ by 0.05 e or more.", "A Bader charge is not an oxidation state: in a salt it's usually smaller, and in an alloy it also counts how the atoms share the space.", "Our own script averages the atoms' charges, and gives any maximum of the density on a bond between two like atoms of a non-metal or metalloid to those atoms.", "The remaining notes are on the crystal's structure and ground state.", "r²SCAN can choose the wrong magnetic order, or give one to a crystal that really has none."], "caution": "The crystal's structure or ground state is in some doubt; see the notes after the results.", "values": {"mean_charges_e": {"Cs": 0.94, "Pd": 1.35, "P": 3.85, "O": -1.43}, "charges_of_unlike_sites_e": {"O1": -1.61, "O2": -1.4, "O3": -1.35, "O4": -1.44}, "mean_basin_volumes_Å3": {"Cs": 37.8, "Pd": 14.0, "P": 2.9, "O": 17.1}}, "structure": {"cell": {"a": 7.245, "b": 8.639, "c": 6.285, "beta": 89.95}, "sites": [["Cs", "2a", 0, 0, 0], ["Pd", "2b", 0, 0.6474, 0.5], ["P", "4c", 0.1932, 0.3217, 0.5747], ["O", "2b", 0, 0.2481, 0.5], ["O", "4c", 0.1566, 0.4872, 0.648], ["O", "4c", 0.173, 0.8122, 0.6165], ["O", "4c", 0.2311, 0.7203, 0.2504]], "relaxed_in": "r²SCAN", "starting_structure": "a calculated one from the Open Quantum Materials Database"}, "ground_state": {"method": "r²SCAN", "program": "our DFT code", "energy_above_hull_meV_per_atom": 28, "magnetic_order": "antiferromagnetic"}, "notes_on_the_results": {"notes": ["The basins leave out 10% of the cell, where the density is under 0.001 electrons per bohr³.", "The remaining notes are on the crystal's structure and ground state.", "Without a U, the gap in r²SCAN of a compound with moments on an open d shell can be several times too narrow."]}, "run_times": {"this_property": ["Our DFT code, r²SCAN single point with Bader charges (22 atoms, 96 k-points, spin-polarised): 47 s on 16 vCPUs (Intel Xeon)."]}}